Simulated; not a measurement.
{"formula": "InGaVF6", "space_group": "P312", "property": "refractive index and optical absorption", "method": {"name": "r²SCAN+U by independent particles, moved to HSE06's gap, without excitons, local fields, phonons or spin–orbit coupling", "program": "dft", "known_error": "We have no test on magnets, and in our tests on 54 other crystals with direct gaps over 1.2 eV, it missed the refractive index measured below the gap by 3% on average."}, "notes": ["In a magnet one shift for all transitions is crude, and those within an ion's own shell, which colour many such crystals, are missing.", "Spin–orbit coupling, which is left out, may change the gap and this spectrum.", "The onsets share the error of HSE06's gap. In our tests on 44 magnetic insulators of 3d metals, HSE06 missed the measured gap, mostly an edge of absorption, by 0.7 eV on average, and was usually too wide.", "The remaining notes are on the crystal's structure and ground state.", "In our tests on five chlorides and bromides, the gap in r²SCAN with a U was up to 1.5 eV too narrow. We have tested no fluoride, whose gap may be several eV too narrow.", "r²SCAN+U can choose the wrong magnetic order, or give one to a crystal that really has none."], "caution": "The crystal's structure or ground state is in some doubt; see the notes after the results.", "values": {"refractive_index_at_long_wavelengths": 1.6, "electronic_permittivity": 2.55, "refractive_index_at_589_nm": 1.63, "refractive_index_at_589_nm_by_polarisation": {"across c": 1.63, "along c": 1.62}, "birefringence_at_long_wavelengths": 0.014, "birefringence_at_589_nm": 0.018, "abbe_number": 26, "onset_of_direct_absorption_at_1_per_μm_eV": 3.78, "onset_above_band_gap_eV": 0.59, "onset_of_direct_absorption_at_10_per_μm_eV": 5.32, "direct_absorption_at_589_nm_per_μm": 0, "efficiency_of_an_ideal_solar_cell_0.5_μm_thick_by_direct_absorption_percent": 1.0}, "structure": {"cell": {"a": 5.356, "c": 5.915}, "sites": [["In", "1a", 0, 0, 0], ["Ga", "1d", "1/3", "2/3", 0.5], ["V", "1f", "2/3", "1/3", 0.5], ["F", "6l", 0.0262, 0.384, 0.3212]], "relaxed_in": "r²SCAN+U (U = 1 eV on V)", "starting_structure": "a calculated one from the Alexandria database"}, "ground_state": {"method": "r²SCAN+U", "program": "dft", "energy_above_hull_meV_per_atom": 40, "magnetic_order": "antiferromagnetic", "kind_of_order_is_decided_in_this_method": false}, "notes_on_the_results": {"notes": ["Every transition is moved up by 0.98 eV, which makes the least direct gap 3.22 eV, as in HSE06. The band gap in HSE06 is 3.19 eV, and without phonons nothing is absorbed between the two.", "The transition across r²SCAN+U's least direct gap is forbidden or nearly so: its Kane energy 2|p|²/m is under 0.01 eV. The first transition at that point whose mean Kane energy is 1 eV or more lies 2.07 eV higher.", "Direct absorption that is under 1 per μm, but can still matter in a thick piece, begins at the least direct gap of 3.22 eV.", "The polarisations' onsets lie close together: their spread, from where one reaches 1 per μm to where all do, is 0.03 eV.", "Up to 10 eV, the mean ε₂, smoothed, has peaks of 3.5 at 6.0 eV, 2.4 at 7.1 eV and 1.1 at 8.0 eV.", "Sunlight (AM1.5G) offers 1.1 mA/cm² above the band gap of 3.19 eV, of which a film 500 nm thick on a mirror, with no reflection at its front, absorbs 0.4. With only the radiative loss of a perfect absorber with that gap, a film's efficiency would be 1.0%.", "The remaining notes are on the crystal's structure and ground state.", "The magnetic order is undecided, since the lowest states are too close to rank with confidence.", "The gap depends on the order: in r²SCAN+U and on the same k-points, another state, with a net moment of 3.0 μB per formula unit, has a gap that is 0.07 eV narrower."]}, "run_times": {"this_property": ["HSE06 single point with band energies (18 atoms, 30 k-points, bands at 5 k-points, spin-polarised): 69 s on 16 vCPUs (AMD EPYC).", "r²SCAN+U single point with independent-particle optics, 2 runs (18 atoms, 192 k-points, spin-polarised): 58 s (1 k-point for the optics, 38 empty bands) and 34 min (71 empty bands) on 16 vCPUs (AMD EPYC).", "Together these used 9.6 vCPU-hours."]}}